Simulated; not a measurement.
{"formula": "AgNiTe", "space_group": "P4/nmm", "property": "plasma frequency and Fermi velocity", "method": {"name": "r²SCAN", "program": "The DFT code and BoltzTraP2 26.3.1", "known_error": "In our tests on 28 metals, its plasma frequencies missed the measured ones by 13% in the median and were mostly too high, most of all in the magnets Fe and FeSn, at 1.7 and 2.6 times the measured."}, "notes": ["BoltzTraP2 interpolated the bands from 180 irreducible k-points. The sums over the Fermi surface are at 300 K, without spin–orbit coupling. The plasma frequency is Drude's, unscreened. All electrons are taken to have one mean free path λ, which isn't calculated. Correlations that make electrons heavier are left out."], "structure": {"origin_choice": 2, "cell": {"a": 4.263, "c": 6.155}, "sites": [["Ag", "2c", 0.25, 0.25, 0.285], ["Ni", "2a", 0.75, 0.25, 0], ["Te", "2c", 0.25, 0.25, 0.7527]], "relaxed_in": "r²SCAN", "starting_structure": "a calculated one from the Alexandria database"}, "values": {"plasma_frequency_eV": 4.18, "rms_fermi_velocity_1e5_m_per_s": 4.94, "resistivity_times_mean_free_path_1e-16_ohm_m2": 14.1, "lowest_plasma_frequency_eV": 3.61, "highest_plasma_frequency_eV": 4.44, "resistivity_times_mean_free_path_along_best_axis_1e-16_ohm_m2": 12.6, "resistivity_times_mean_free_path_along_worst_axis_1e-16_ohm_m2": 18.5}, "ground_state": {"method": "r²SCAN", "program": "dft", "energy_above_hull_meV_per_atom": 111, "magnetic_order": "none"}, "notes_on_the_results": {"notes": ["The plasma frequency is 4.44 eV in the ab plane and 3.61 along c, with a root mean square of 4.18. On their own k-mesh, these sums have 0.51 states per eV and atom at the Fermi level.", "The resistivity times λ is 12.6 × 10⁻¹⁶ Ω m² in the ab plane and 18.5 along c, with a harmonic mean of 14.1."]}, "run_times": {"this_property": ["r²SCAN single point with band energies, 2 runs (6 atoms, 392 k-points): 7 s (bands at 75 k-points) and 7 s (bands at 180 k-points) on 4 vCPUs (AMD EPYC).", "r²SCAN single point with band energies (6 atoms, 392 k-points, bands at 320 k-points): 5 s on 16 vCPUs (AMD EPYC).", "BoltzTraP2, band interpolation and Boltzmann transport, 2 runs (6 atoms, 4 bands): 4 s (180 irreducible k-points) and 6 s (75 irreducible k-points) on 4 vCPUs (AMD EPYC).", "Together these used 2.9 vCPU-minutes."]}}